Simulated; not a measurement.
{"material": "amorphous SiO₂", "defect": "interstitial Li", "method": "These results are calculated by density functional theory, in the hybrid HSE06 unless a key names another functional. The film is modelled by 6 periodic cells, with no surface, which were chosen from 12 for a low energy, a wide gap and few dangling bonds. First the learned potential PET-MAD-S 1.6 quenched them from the melt at about 80 K/ps, with springs to keep hot anions from pairing. r²SCAN then aged each by keeping whichever of over 100 local disturbances lowered it, and r²SCAN+rVV10 relaxed it to zero stress. Plain r²SCAN then relaxed its atoms once more. Each site is a random hollow of a cell. The film only relaxes about the defect, and isn't melted or annealed with it, so an impurity that was there during growth may be bonded otherwise. The search can move the defect by a bond or more, and to another place at each charge. Our plane-wave PAW DFT code relaxed each charge at fixed volume and spin, first in r²SCAN (500 eV) from distorted starts and from the neighbouring charges' structures, and then in HSE06 (450 eV) from the best of those, at the k-point (¼, ¼, ¼), with Γ too for the band edges. Spin–orbit coupling and zero-point motion are left out. Charged cells have Kumagai and Oba's correction, and vertical levels that of Gake et al., both in our own code, with the film's dielectric constants from perturbation theory in r²SCAN, at Γ in one to three of its cells.", "known_error": "In our tests, mostly on vacancies, H and main-group guests in oxides and nitrides, a site's thermodynamic level in HSE06 moved by 0.05 eV in VASP at the same structures (root mean square), by 0.2 in a cell four times as large, and by 0.2 with 60% more starts, which moved a mean of six sites by 0.1. Most hardly moved, and a few by 1 eV or more. Those starts moved HSE06's vertical levels by 0.4 eV, and formation energies in both HSE06 and r²SCAN by 0.2, apart from two sites in Si₃N₄. Where we compared them, HSE06's gaps of such cells lay from about 1.5 eV under measured ones (SiO₂ and AlN) to about 1 over (Nb₂O₅), so whether a level near an edge is in a real film's gap isn't settled.", "check_against_measurements": "In HSE06, eleven vertical levels in amorphous oxides were 0.9 eV from measured absorption, photoemission and detrapping energies (root mean square), which misses our bar of 0.6, though an absorption also has the attraction that these leave out. The error in a change was 1.2 eV, against 2.1 for predicting none. HSE06's thermodynamic levels in two silicate glasses failed against redox potentials in melts: under 80% of pairs were in order, and changes were worse than predicting none. A melt compensates each charge and these cells don't, and the errors follow the defect's charge, by about 1 eV for each unit.", "warnings": ["Some of these results are doubtful; see the notes after them."], "definitions": "A level is the Fermi level at which two relaxed charges are equal in energy, whatever barrier lies between them. A vertical level keeps the atoms of its first charge, and has no attraction between electron and hole. Each method's edges are its own highest filled and lowest empty levels of the same cell with nothing added. They can be tail states, and they and the film's own traps can lie on the miscoordinated atoms that a fast quench leaves. U is the level at which a charge gains an electron less that at which it loses one. It is given only at sites where every carrier is on or beside the defect, and the spin on the Li changes in both steps with no bond between anions made or broken, so its mean needn't be the difference of the mean levels. A carrier counts as spread if under about half of it lies in a sphere of 15 atoms' volume. So small a cell can't hold a shallow, hydrogen-like state. A state with no unpaired electron is spin-restricted. Each method has its own state of each charge, which is the lowest that it found, except that one with a spread carrier has to be 0.7 eV lower to count, and one with a carrier trapped elsewhere 0.5 eV. Charges that weren't tried can be lower, as the film itself can trap further carriers. A bond is any contact within 0.45 Å of the covalent radii's sum that no third atom bridges at over 80°. Formation energies have the Fermi level at the method's own valence edge, and exchange atoms with bcc Li. They leave out what the glass itself gained, where undoing the defect shows a gain. If the Li held all the change, its formal valence would be the charge. An atom's spin or share is that in its Voronoi cell.", "charges_tried": ["+1", "0"], "site": "3 of 6", "place_angstrom": [7.1, 5.23, 2.6], "the_host_cells_atoms_by_number_of_bonds_in_r2scan": {"O": {"2": 72}, "Si": {"4": 36}}, "structure_before_relaxing_made_from_the_r2scan_host": {"lattice_angstrom": [[11.573, 0.278, -0.173], [0.278, 11.647, -0.398], [-0.173, -0.398, 12.012]], "positions_angstrom": {"O1": [11.55, 1.8, 0.83], "O2": [6.22, 11.76, 7.34], "O3": [9.06, 4.94, 7.55], "O4": [9.46, 1.67, 4.5], "O5": [2.82, 9.29, 10.07], "O6": [7.83, 0.16, 9.58], "O7": [5.97, 9.45, 3.18], "O8": [5.04, 8.09, 9.3], "O9": [9.36, 8.62, 0.98], "O10": [10.92, 0.62, 6.37], "O11": [7.13, 5.08, 9.16], "O12": [0.29, 8.32, 0.13], "O13": [6.18, 2.17, 6.28], "O14": [11.46, 4.52, 8.47], "O15": [6.84, 6.25, 6.73], "O16": [9.42, 6.23, 2.07], "O17": [9.95, 2.42, 8.13], "O18": [7.97, 3.73, 5.26], "O19": [4.25, 6.67, 6.3], "O20": [4.4, 7.66, 2.12], "O21": [3.64, 11.32, 11.55], "O22": [7.16, 9.54, 8.37], "O23": [1.06, 10.72, 11.32], "O24": [9.03, 8.34, 3.58], "O25": [0.81, 1.28, 8.5], "O26": [10.84, 4.31, 1.14], "O27": [2.21, 3.88, 9.85], "O28": [11.27, 8.5, 5.04], "O29": [9.69, 3.98, 3.41], "O30": [7.28, 8.12, 10.61], "O31": [9.84, 0.25, 11.17], "O32": [7.1, 7.46, 2.0], "O33": [9.38, 9.54, 9.69], "O34": [6.67, 11.41, 4.75], "O35": [1.03, 6.26, 1.43], "O36": [5.77, 2.05, 1.22], "O37": [2.91, 9.65, 0.79], "O38": [0.55, 5.64, 10.83], "O39": [10.62, 11.47, 8.32], "O40": [3.7, 2.53, 2.79], "O41": [3.81, 9.52, 7.5], "O42": [4.88, 0.26, 3.14], "O43": [10.87, 10.9, 0.81], "O44": [11.3, 9.16, 2.58], "O45": [2.97, 0.24, 9.46], "O46": [2.83, 4.79, 7.46], "O47": [3.2, 2.32, 7.94], "O48": [2.83, 7.27, -0.07], "O49": [8.33, 0.5, 6.56], "O50": [5.54, 6.06, 10.92], "O51": [5.14, 8.74, -0.09], "O52": [2.07, 9.24, 5.57], "O53": [10.55, 3.68, 5.95], "O54": [6.18, 2.53, 3.71], "O55": [4.28, 10.4, 4.9], "O56": [2.76, 7.27, 8.41], "O57": [4.34, 1.89, 10.96], "O58": [8.51, 7.28, 8.47], "O59": [1.81, 7.33, 3.75], "O60": [1.57, 6.69, 6.22], "O61": [5.64, 11.17, 9.85], "O62": [9.91, 10.68, 4.3], "O63": [0.06, 3.0, 11.02], "O64": [4.72, 4.18, 9.17], "O65": [2.75, 4.99, 2.92], "O66": [5.87, 7.0, 4.3], "O67": [11.7, 5.56, 3.37], "O68": [1.82, 3.33, 1.11], "O69": [5.49, 4.56, 5.28], "O70": [2.43, 0.01, 6.89], "O71": [6.23, 3.59, 11.29], "O72": [4.28, 4.17, 0.85], "Si73": [10.28, 3.91, 7.55], "Si74": [9.55, 11.15, 9.48], "Si75": [2.54, 10.13, 11.44], "Si76": [1.23, 6.99, 0.02], "Si77": [10.85, 9.31, 1.02], "Si78": [2.36, 0.97, 8.18], "Si79": [3.82, 8.29, 0.74], "Si80": [5.73, 7.65, 10.69], "Si81": [1.28, 7.89, 5.18], "Si82": [9.57, 0.42, 5.51], "Si83": [10.37, 9.19, 3.91], "Si84": [8.11, 8.6, 9.3], "Si85": [7.85, 5.89, 7.96], "Si86": [3.59, 8.6, 8.82], "Si87": [5.63, 6.13, 5.65], "Si88": [6.75, 11.07, 8.69], "Si89": [8.7, 7.67, 2.13], "Si90": [5.91, 4.7, 10.13], "Si91": [0.65, 4.19, 10.08], "Si92": [2.87, 6.34, 7.09], "Si93": [5.47, 10.8, 3.89], "Si94": [10.89, 1.11, 7.92], "Si95": [5.82, 7.87, 2.92], "Si96": [3.24, 10.19, 6.12], "Si97": [6.72, 0.65, 6.44], "Si98": [4.03, 0.35, 10.66], "Si99": [0.32, 3.05, 0.6], "Si100": [9.45, 3.27, 4.8], "Si101": [10.43, 5.05, 2.49], "Si102": [5.29, 3.13, 0.09], "Si103": [1.47, 5.98, 2.95], "Si104": [3.26, 3.78, 8.63], "Si105": [3.12, 3.77, 1.92], "Si106": [5.14, 1.8, 2.71], "Si107": [6.44, 3.27, 5.12], "Si108": [11.2, 0.36, 0.21], "Li109": [7.1, 5.23, 2.6]}}, "gap_in_hse06_ev": 7.48, "gap_in_r2scan_ev": 6.37, "levels": [{"charges": "+1/0", "above_valence_edge_in_hse06_ev": 6.12, "below_conduction_edge_in_hse06_ev": 1.36, "above_valence_edge_in_r2scan_ev": 5.16, "notes_on_hse06": ["Here the spin changes on the atoms beside the Li, and hardly on the Li itself."]}], "vertical_levels": [{"from_charge": "0", "to_charge": "+1", "above_valence_edge_in_hse06_ev": 3.27, "below_conduction_edge_in_hse06_ev": 4.21}], "states_in_hse06": [{"charge": "+1", "unpaired_electrons": 0, "lowest_of_the_charges_tried_at_fermi_levels": "below 6.12 eV", "formation_energy_in_r2scan_ev": -4.72, "correction_included_in_hse06_ev": 0.46, "bonds_of_the_added_Li": "O at 1.86, O at 1.97, O at 2.06, O at 2.25 Å", "other_minima": [{"uncorrected_energy_over_this_in_hse06_ev": 0.2, "unpaired_electrons": 0}], "unpaired_electrons_tried_in_either_method": [0], "starts": {"HSE06": 3, "r²SCAN": 13}, "largest_force_ev_per_angstrom": 0.012, "relaxed_positions_of_atoms_that_moved_over_0.15_angstrom": {"O11": [7.07, 5.22, 9.21], "Li109": [4.41, 5.97, 0.47]}}, {"charge": "0", "unpaired_electrons": 1, "carriers": "on or beside the defect", "lowest_of_the_charges_tried_at_fermi_levels": "above 6.12 eV", "formation_energy_in_r2scan_ev": 0.44, "bonds_of_the_added_Li": "O at 1.88, O at 1.96, O at 1.99, O at 2.01 Å", "atoms_with_most_spin": [{"atom": "Si79", "spin": 0.6, "from_the_added_atom_angstrom": 2.6, "bonds": "O at 1.69, O at 1.69, O at 1.74, O at 1.86 Å"}, {"atom": "O20", "spin": 0.12, "from_the_added_atom_angstrom": 1.9, "bonds": "Si at 1.61, Si at 1.86, Li at 1.88 Å"}], "other_minima": [{"uncorrected_energy_over_this_in_hse06_ev": 0.43, "unpaired_electrons": 1}], "unpaired_electrons_tried_in_either_method": [1], "starts": {"HSE06": 3, "r²SCAN": 21}, "largest_force_ev_per_angstrom": 0.018, "relaxed_positions_of_atoms_that_moved_over_0.15_angstrom": {"O3": [9.0, 4.87, 7.73], "O4": [9.6, 1.74, 4.5], "O5": [2.66, 9.38, 9.82], "O7": [5.94, 9.29, 3.12], "O11": [7.05, 5.21, 9.27], "O13": [6.04, 2.01, 6.16], "O16": [9.64, 6.31, 2.07], "O18": [7.96, 3.57, 5.44], "O20": [4.65, 7.27, 1.98], "O21": [3.52, 11.35, 11.38], "O23": [0.92, 10.85, 11.01], "O26": [10.8, 4.16, 1.31], "O29": [9.56, 4.18, 3.59], "O31": [9.68, 0.28, 11.21], "O32": [7.25, 7.35, 2.02], "O34": [6.76, 11.22, 4.69], "O35": [1.03, 6.08, 1.44], "O37": [2.61, 9.74, 0.52], "O38": [0.7, 5.65, 10.85], "O42": [5.04, 0.19, 3.06], "O45": [3.11, 0.26, 9.29], "O48": [2.88, 7.29, 0.18], "O50": [5.32, 6.12, 10.98], "O51": [5.0, 8.86, 0.0], "O66": [6.01, 6.91, 4.32], "O67": [11.79, 5.44, 3.45], "O68": [1.8, 3.22, 1.24], "Si75": [2.38, 10.2, 11.2], "Si79": [3.71, 8.55, 1.03], "Si80": [5.57, 7.75, 10.79], "Si93": [5.53, 10.68, 3.79], "Si95": [5.92, 7.69, 2.89], "Li109": [4.39, 6.06, 0.58]}}], "notes_on_the_results": {"warnings": ["HSE06 often shares a hole between two O in silica, as at five of our six sites of Al there, where spin resonance finds it on one."]}}